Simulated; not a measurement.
{"formula": "MnGaICl4", "space_group": "C2/m", "property": "effective masses", "method": {"name": "r²SCAN+U+rVV10 without spin–orbit coupling or phonons, as the bare bands' conductivity masses, averaged over each edge's carriers at 300 K", "program": "The DFT code and BoltzTraP2 26.3.1"}, "notes": ["A carrier's mass is the harmonic mean over directions.", "The distance to the next band is the least at one k-point, among the states within 0.1 eV of the edge.", "Spin–orbit coupling on its heavy atoms can change the masses markedly.", "The moments are held in their order, which a real crystal may have lost at 300 K. Another order, even of nearly the same energy, can halve or double a heavy mass.", "Values are capped at 50 mₑ. A heavier mass is only rough, and the interpolation's noise can make it far too light.", "These masses can depend strongly on the U, and with the same U two codes differed by a quarter in one of our tests. Real carriers in such a crystal may hop as small polarons, which are left out.", "Coordinates of k are in the reciprocal axes of the conventional cell.", "The remaining notes are on the crystal's structure and ground state.", "In our tests on five chlorides and bromides, the gap in r²SCAN with a U was up to 1.5 eV too narrow.", "With spin–orbit coupling a gap in r²SCAN+U+rVV10 is usually too narrow, so it needn't be nearer the real one than the gap without.", "r²SCAN+U+rVV10 can choose the wrong magnetic order, or give one to a crystal that really has none."], "caution": "Some of these results are doubtful; see the notes after them.", "values": {"electron_mass_mₑ": 0.6, "electron_masses_by_direction_mₑ": {"at 5° from the normal to the ab plane": 0.44, "along b": 0.6, "at 5° from a": 0.92}, "electron_mass_within_layers_mₑ": 0.51, "electron_density_of_states_mass_mₑ": 0.59, "effective_density_of_conduction_states_at_300_K_per_cm3": 1.1e+19, "conduction_bottom_at": "Γ", "distance_to_the_next_conduction_band_of_its_spin_eV": 0.2, "hole_mass_mₑ": 5.2, "hole_masses_by_direction_mₑ": {"along a": 2.3, "along b": 7.5, "normal to the ab plane": "over 50"}, "hole_mass_within_layers_mₑ": 13, "hole_density_of_states_mass_mₑ": 5.8, "effective_density_of_valence_states_at_300_K_per_cm3": 3.5e+20, "valence_top_at": "zone-boundary point k = (1, 0, 0)", "distance_to_the_next_valence_band_of_its_spin_eV": 0.11}, "structure": {"cell": {"a": 12.411, "b": 7.097, "c": 10.758, "beta": 116.55}, "sites": [["Mn", "4i", 0.0484, 0, 0.1895], ["Ga", "4i", 0.3762, 0, 0.6359], ["I", "4i", 0.1763, 0, 0.0411], ["Cl", "4i", 0.2771, 0, 0.7537], ["Cl", "4i", 0.2779, 0, 0.4096], ["Cl", "8j", -0.0021, 0.2561, 0.3115]], "relaxed_in": "r²SCAN+U+rVV10 (U = 1.7 eV on Mn)", "starting_structure": "a calculated one from the Alexandria database"}, "ground_state": {"method": "r²SCAN+U+rVV10", "program": "dft", "energy_above_hull_meV_per_atom": 68, "magnetic_order": "antiferromagnetic"}, "notes_on_the_results": {"notes": ["Holes, whose edge lies at the zone-boundary point k = (1, 0, 0): 2.28 mₑ along a, 7.46 along b and 130 normal to the ab plane, with a harmonic mean of 5.18. Within the layers the mass runs from 7.46 mₑ along b to 64 at 8° from the normal to the ab plane, with a harmonic mean of 13.3, or 13.0 with the heavier counted as 50. Their density-of-states mass, with all bands and valleys, is 5.78 mₑ. At the edge's own wavevector, the next band of its spin lies 0.33 eV lower. Among the states within 0.1 eV of the edge, that vertical distance falls to about 0.11 eV."], "on_the_method": {"known_error": "We have no test on magnets or on bands as narrow as its holes', whose masses depend strongly on the functional and the U, and whose real carriers often hop as small polarons."}}, "run_times": {"this_property": ["r²SCAN+U+rVV10 single point with band energies, 5 runs (14 atoms, 96 k-points, spin-polarised): from 56 s (bands at 131 k-points) to 2.9 min (bands at 320 k-points) on 16 vCPUs (Intel Xeon), summing to 9.0 min.", "BoltzTraP2, band interpolation and Boltzmann transport (14 atoms, 8 bands, 414 irreducible k-points): 5 s on 4 vCPUs (AMD EPYC).", "Together these used 2.4 vCPU-hours."]}}